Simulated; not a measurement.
{"material": "amorphous As₂₈Ge₂₁S₃₀Te₂₁", "family": "infrared chalcogenide glasses", "design": {"base": "As", "second": "Te", "second_percent": 21, "third": "S", "third_percent": 30, "fourth": "Ge", "fourth_percent": 21}, "nominal_atomic_percent": {"As": 28.0, "Ge": 21.0, "S": 30.0, "Te": 21.0}, "method": "One cell of this glass, which learned potentials quenched from the melt and DFT then relaxed. One cell's values scatter about the glass's. The melts were cooled under a load, which was chosen to bring six trial glasses near their measured densities. So fast a quench leaves more disorder than a real glass has, and the composition may really crystallise or unmix. VASP then calculated the cells in r²SCAN+rVV10 at one k-point, without spin. A cell counts as relaxed if no force is over 0.15 eV/Å. A learned potential proposes how the ions follow a strain or a field, and directions in which it slides are pinned. That can leave one cell's modulus a fifth too high. The moduli are Voigt's averages, an upper bound. Neighbours are counted within 0.4 Å of the sum of their covalent radii but not across four-membered rings, and their means are over the atoms. The mean bond length averages each kind of bond's median. The formation energy is from the elements' crystals and molecules, whose runs had their own cutoff and k-meshes, with no correction. The electrons' responses are plain r²SCAN's. The spectrum is of independent electrons on a finer mesh, with the empty bands raised by HSE06's shift. Tauc's line is fitted where α is 100,000 to 400,000 per cm. The index is at 1550 nm, from that spectrum alone. The index leaves out the defects' absorption, below the Tauc gap or under 0.25 eV in r²SCAN. A nearly gapless cell's index can be a fifth from the others'.", "check_against_measurements": {"summary": "Against measurements on chalcogenide films and glasses, this method's mean error, and its root-mean-square error in a change, were: density 3% low and 4% (32 cases, and 1 with no value); Young's modulus 14% low and 20% (32 cases); index 7% high and 11% (18 cases); dielectric constant κ 4% high and 24% (8 cases, and 2 with no value); Tauc gap 22% low and 29% (27 cases). Over amorphous materials of all sorts, they were 1% high and 2% for 50 bond lengths, and 1% high and 13% for 53 coordination numbers. Between like materials the Tauc gap did no better than predicting no change. There were too few cases to judge dielectric constant κ. No formation energy or thermal conductivity was compared.", "properties": {"density": {"bar": "met", "least_change_taken_as_resolved": "10%"}, "Young's modulus": {"bar": "missed, with an error in a change of 20%, against a bar of 13% and 44% for predicting no change", "least_change_taken_as_resolved": "22%"}, "refractive index": {"bar": "missed, with an error in a change of 11%, against a bar of 3.5% and 22% for predicting no change", "least_change_taken_as_resolved": "13%"}, "mean bond length": {"bar": "missed, with an error in a change of 2.7% among films, against a bar of 2% and 22% for predicting no change", "least_change_taken_as_resolved": "4%"}, "mean coordination number": {"bar": "missed, with an error in a change of 13% (15% among films), against a bar of 10% and 69% for predicting no change", "least_change_taken_as_resolved": "17%"}}, "failed": {"Tauc gap, between like materials": "an error in a change of 29%, against a bar of 9% and 24% for predicting no change"}}, "atoms_in_the_cell": {"As": 28, "Ge": 21, "S": 30, "Te": 21}, "density_g_per_cm3": 4.197, "youngs_modulus_gpa": 21.165, "mean_coordination": 2.7, "mean_bond_length_angstrom": 2.437, "formation_energy_ev_per_atom": -0.059, "static_dielectric_constant": 14.403, "refractive_index": 3.19, "tauc_gap_ev": 0.963, "bulk_modulus_gpa": 16.017, "shear_modulus_gpa": 8.269, "electronic_dielectric_constant": 9.436, "hse06_gap_between_levels_at_gamma_ev": 0.909, "failures": [], "structure_from_the_learned_potential": {"cubic_cell_side_angstrom": 14.179, "positions_angstrom": {"As": [[10.793, 3.543, 2.419], [11.699, 5.342, 6.604], [5.911, 7.718, 2.149], [0.287, 9.161, 6.228], [6.635, 1.828, 10.001], [5.262, 6.218, 5.569], [2.983, 11.872, 5.965], [10.608, 3.364, 10.305], [13.026, 0.197, 2.002], [7.329, 12.71, 9.941], [8.348, 8.285, 11.919], [12.119, 1.822, 3.608], [0.175, 0.006, 8.23], [13.165, 12.622, 9.716], [1.718, 6.341, 4.481], [4.016, 13.587, 7.405], [1.421, 2.209, 5.293], [1.463, 13.306, 4.68], [5.236, 14.006, 10.432], [1.338, 10.962, 7.625], [4.017, 8.539, 3.48], [13.377, 12.166, 7.272], [2.91, 14.133, 2.826], [9.43, 13.789, 2.191], [10.731, 4.254, 12.642], [4.501, 4.069, 0.618], [3.615, 1.911, 4.104], [5.449, 0.722, 5.844]], "Ge": [[8.82, 5.959, 12.731], [1.095, 1.107, 1.549], [4.702, 3.075, 9.149], [11.479, 8.404, 7.799], [10.546, 9.672, 0.281], [12.99, 4.58, 1.79], [1.332, 9.845, 2.845], [4.521, 6.577, 0.402], [5.529, 5.172, 11.542], [10.345, 2.474, 0.22], [6.179, 9.872, 9.668], [9.485, 11.404, 2.617], [11.282, 7.004, 4.776], [12.909, 7.647, 13.198], [2.62, 1.425, 7.338], [3.258, 13.048, 13.349], [6.959, 3.805, 1.058], [10.609, 8.902, 11.131], [3.105, 10.273, 11.318], [2.083, 9.078, 13.774], [8.509, 4.94, 4.836]], "S": [[10.527, 9.916, 9.104], [8.471, 10.253, 0.936], [11.283, 10.541, 12.519], [6.796, 10.982, 11.474], [1.356, 8.908, 11.676], [5.236, 7.13, 12.513], [10.199, 3.848, 5.883], [0.23, 11.677, 3.863], [2.55, 12.391, 11.165], [4.737, 5.285, 9.467], [0.701, 10.414, 0.673], [2.112, 7.838, 6.15], [5.319, 14.051, 12.643], [11.208, 9.089, 5.672], [3.562, 10.542, 2.672], [9.295, 6.772, 3.798], [5.643, 5.783, 3.318], [13.654, 8.118, 8.112], [4.372, 3.581, 12.622], [10.803, 7.469, 0.162], [10.371, 6.477, 8.025], [8.206, 5.652, 0.715], [6.728, 11.441, 8.158], [12.094, 7.273, 11.037], [2.305, 7.085, 0.637], [4.523, 2.832, 6.905], [4.01, 9.392, 9.478], [7.684, 4.541, 11.368], [4.089, 10.002, 13.336], [7.159, 5.449, 6.546]], "Te": [[1.398, 4.63, 6.355], [12.143, 0.743, 13.746], [13.196, 3.269, 9.932], [7.659, 0.919, 7.809], [7.444, 7.632, 9.58], [5.735, 8.783, 5.49], [10.686, 13.264, 9.224], [2.352, 2.214, 9.826], [7.638, 2.886, 3.448], [6.836, 13.948, 2.033], [10.322, 0.112, 4.581], [13.299, 6.988, 3.02], [1.205, 3.672, 2.261], [11.914, 10.696, 2.175], [1.631, 1.101, 13.236], [9.977, 0.887, 11.126], [6.181, 12.328, 4.333], [12.776, 1.942, 7.533], [13.226, 4.862, 13.286], [8.604, 11.206, 5.074], [7.854, 1.763, 13.829]]}}, "structure_relaxed_by_dft": {"cubic_cell_side_angstrom": 14.218, "positions_angstrom": {"As": [[10.863, 3.651, 2.309], [11.677, 5.265, 6.712], [5.983, 7.79, 2.066], [0.269, 9.132, 6.217], [6.584, 1.783, 9.851], [5.263, 6.311, 5.489], [3.04, 11.888, 5.921], [10.169, 2.991, 10.245], [13.018, 0.248, 1.871], [7.2, 12.677, 10.043], [8.497, 8.101, 12.021], [12.184, 1.952, 3.495], [0.121, 14.111, 8.373], [12.839, 12.428, 9.417], [1.613, 6.245, 4.552], [3.955, 13.583, 7.477], [1.12, 2.234, 5.461], [1.641, 13.524, 4.726], [5.129, 14.051, 10.458], [1.312, 11.0, 7.543], [4.056, 8.686, 3.36], [13.448, 12.262, 7.011], [3.094, 0.25, 2.928], [9.646, 13.734, 2.164], [10.862, 4.287, 12.321], [4.576, 4.143, 0.591], [3.154, 2.52, 3.968], [5.494, 0.575, 5.911]], "Ge": [[8.838, 5.724, 12.636], [1.171, 1.042, 1.496], [4.623, 3.126, 9.101], [11.531, 8.332, 7.998], [10.668, 9.567, 0.466], [13.125, 4.689, 1.961], [1.412, 10.145, 2.958], [4.556, 6.637, 0.377], [5.381, 5.232, 11.55], [10.463, 2.69, 0.008], [6.149, 9.826, 9.737], [9.57, 11.379, 2.789], [11.288, 7.017, 4.959], [13.116, 7.599, 13.425], [2.61, 1.455, 7.314], [3.387, 13.049, 13.435], [7.04, 3.83, 0.945], [10.786, 8.744, 11.348], [3.115, 10.254, 11.414], [2.097, 9.112, 13.909], [8.504, 4.991, 4.813]], "S": [[10.667, 9.844, 9.362], [8.596, 10.197, 1.121], [11.355, 10.452, 12.736], [6.675, 11.003, 11.543], [1.352, 8.906, 11.812], [5.181, 7.213, 12.51], [10.139, 3.853, 5.918], [0.312, 12.175, 3.629], [2.56, 12.376, 11.279], [4.625, 5.336, 9.451], [0.712, 10.468, 0.735], [2.125, 7.882, 6.058], [5.444, 14.071, 12.667], [11.143, 9.065, 5.902], [3.701, 10.737, 2.615], [9.429, 6.752, 3.753], [5.604, 5.856, 3.238], [13.739, 8.035, 8.116], [4.221, 3.656, 12.655], [10.953, 7.383, 0.32], [10.433, 6.401, 8.229], [8.326, 5.636, 0.636], [6.634, 11.397, 8.206], [12.341, 7.192, 11.229], [2.359, 7.14, 0.752], [4.424, 2.889, 6.861], [3.98, 9.297, 9.583], [7.469, 4.439, 11.418], [4.108, 10.019, 13.441], [7.153, 5.55, 6.512]], "Te": [[1.166, 4.671, 6.513], [12.285, 0.926, 13.689], [12.771, 3.228, 9.819], [7.533, 0.993, 7.536], [7.54, 7.651, 9.64], [5.794, 8.85, 5.4], [10.499, 13.364, 8.746], [2.247, 2.244, 9.785], [7.628, 2.933, 3.408], [7.057, 14.078, 2.006], [10.43, 0.26, 4.527], [13.407, 7.116, 3.27], [1.5, 3.666, 2.156], [12.0, 10.596, 2.426], [1.712, 1.028, 13.22], [9.987, 0.484, 11.075], [6.299, 12.484, 4.414], [12.849, 1.822, 7.471], [13.675, 4.886, 13.695], [8.671, 11.294, 5.248], [7.964, 1.759, 13.805]]}}, "run_times": ["melt and quench on a learned NEP in LAMMPS, and an anneal on PET-MAD-S 1.6, 6 runs (100 atoms): 1,400 to 1,686 s each on 4 vCPUs (AMD EPYC).", "r²SCAN+rVV10 relaxation in VASP, 6 runs (100 atoms): 426 to 1,260 s each on 16 vCPUs (AMD EPYC, Intel Xeon).", "r²SCAN response to a field in VASP, 3 runs (100 atoms): 1,641 to 4,831 s each on 16 vCPUs (AMD EPYC).", "r²SCAN+rVV10 force constants in VASP, 3 runs (100 atoms): 447 to 631 s each on 16 vCPUs (AMD EPYC, Intel Xeon).", "r²SCAN+rVV10 elastic constants in VASP, 6 runs (100 atoms): 766 to 1,304 s each on 16 vCPUs (AMD EPYC).", "HSE06 levels in VASP, 4 runs (100 atoms): 209 to 216 s each on 16 vCPUs (AMD EPYC).", "r²SCAN optical spectrum in VASP, 4 runs (100 atoms): 607 to 945 s each on 16 vCPUs (AMD EPYC).", "r²SCAN response to a field in VASP, with no result: 58 s on 16 vCPUs (Intel Xeon)."]}